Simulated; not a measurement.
{"formula": "Y2CuO4", "space_group": "Cmce", "property": "Bader charges", "method": {"name": "r²SCAN, with Bader's analysis of the density", "program": "our DFT code", "known_error": "In our tests on over 100 crystals, our DFT code's and VASP's mean charges of an element differed by 0.01 e in the median, and by about 0.3 e at most, in perchlorates, where our DFT code's match a calculation with all the electrons."}, "notes": ["Sites are numbered by element in the order of the structure's list, and are given only where an element's atoms differ by 0.05 e or more.", "A Bader charge is not an oxidation state: in a salt it's usually smaller, and in an alloy it also counts how the atoms share the space.", "Our own script averages the atoms' charges, and gives any maximum of the density on a bond between two like atoms of a non-metal or metalloid to those atoms.", "The remaining notes are on the crystal's structure and ground state.", "r²SCAN can choose the wrong magnetic order, or give one to a crystal that really has none."], "caution": "The crystal's structure or ground state is in some doubt; see the notes after the results.", "structure": {"cell": {"a": 11.766, "b": 5.454, "c": 5.451}, "sites": [["Y", "8d", 0.3467, 0, 0], ["Cu", "4a", 0, 0, 0], ["O", "8e", 0.25, 0.2416, 0.25], ["O", "8f", 0, 0.2058, 0.7064]], "relaxed_in": "r²SCAN", "starting_structure": "a calculated one from the Materials Project"}, "values": {"mean_charges_e": {"Y": 2.21, "Cu": 1.03, "O": -1.36}, "charges_of_unlike_sites_e": {"O1": -1.43, "O2": -1.29}, "mean_basin_volumes_Å3": {"Y": 12.2, "Cu": 11.8, "O": 12.8}}, "ground_state": {"method": "r²SCAN", "program": "our DFT code", "energy_above_hull_meV_per_atom": 19, "magnetic_order": "antiferromagnetic"}, "notes_on_the_results": {"notes": ["The remaining notes are on the crystal's structure and ground state.", "An estimate puts this formula's other structure higher. It rests on a stored DFT result in our DFT code's r²SCAN+rVV10, shifted by a fit to the scale of our DFT code's r²SCAN. Only the shift depends on a structure that a learned potential relaxed.", "Without a U, the gap in r²SCAN of a compound with moments on an open d shell can be several times too narrow."]}, "run_times": {"this_property": ["Our DFT code, r²SCAN single point with Bader charges (14 atoms, 200 k-points, spin-polarised): 20 s on 16 vCPUs (AMD EPYC)."]}}